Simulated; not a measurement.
{"formula": "K4NaMg3F12", "space_group": "Im-3m", "property": "band gap", "method": {"name": "HSE06, without phonons or spin–orbit coupling", "program": "dft", "known_error": "In our tests HSE06 and r²SCAN disagreed on which magnets are half-metals, as on Co₂MnSi and Co₂FeSi, and we have no test of one spin's gap against measurement."}, "notes": ["HSE06 exaggerates a metal's splitting of the spins, and can make a half-metal of one that really has no such gap, or no moments.", "The calculation keeps the crystal's symmetry, so it could miss a gap that needs orbitals or charges to order, or atoms to pair.", "The remaining notes are on the crystal's structure and ground state.", "Without a U, r²SCAN can turn an insulating oxide or halide with moments into a metal.", "r²SCAN can give a metal moments that are too large, or that the real one lacks, and can choose the wrong order."], "caution": "The crystal's structure or ground state is in some doubt; see the notes after the results.", "values": {"band_gap_eV": 0.0, "gap_of_one_spin_eV": 9.71, "sizes_of_the_largest_moments_within_atomic_spheres_μB": {"F": 0.1}}, "structure": {"cell": {"a": 8.124}, "sites": [["K", "8c", 0.25, 0.25, 0.25], ["Na", "2a", 0, 0, 0], ["Mg", "6b", 0, 0.5, 0.5], ["F", "12d", 0.25, 0, 0.5], ["F", "12e", 0.2658, 0, 0]], "relaxed_in": "r²SCAN", "starting_structure": "a calculated one from the Alexandria database"}, "ground_state": {"method": "r²SCAN", "program": "dft", "energy_above_hull_meV_per_atom": 40, "band_gap_eV": 0.0, "magnetic_order": "ferromagnetic", "kind_of_order_is_decided_in_this_method": false}, "notes_on_the_results": {"notes": ["It is a half-metal in HSE06: the majority spin has a gap of 9.71 eV, with the Fermi level about 0.4 eV above the gap's lower edge.", "In r²SCAN it is a half-metal too.", "The remaining notes are on the crystal's structure and ground state.", "The magnetic order is undecided, since the lowest states are too close to rank with confidence.", "The ground state's Fermi level lies less than 0.1 eV below a gap of about 8.1 eV, with 1 hole between them for every 20 atoms. A functional without exact exchange, or a high symmetry, can spread out a carrier that the real crystal traps."]}, "run_times": {"this_property": ["HSE06 single point with band energies (20 atoms, 4×4×4 k-mesh, bands at 2 k-points, spin-polarised): 85 s on 16 vCPUs (Intel Xeon)."]}}